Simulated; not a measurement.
{"formula": "Pd2P2O7", "space_group": "C2/c", "property": "electronic permittivity and Born charges", "method": {"name": "HSE06 perturbation theory, with the ions held, on the structure from r²SCAN", "program": "dft", "known_error": "In our tests of HSE06 on 19 crystals without moments, the electronic permittivity was typically 2% from the measured one, and at worst 35% too low."}, "notes": ["The indices and the reflectance, at normal incidence, hold well below the gap and above the vibrations, and the polarisability is by Clausius and Mossotti's relation. A single permittivity is a mean over directions, and the single index and the reflectance follow from the mean electronic permittivity. The principal indices are listed lowest first, and the birefringence is their spread.", "Tensors have x along a and y in the plane of a and b, and a Born tensor is that of the atom at its site's listed position, with a row for each direction of the field. An element's sites are numbered in the structure's order.", "The structure's stability wasn't tested in HSE06.", "The remaining notes are on the crystal's structure and ground state.", "In our tests on compounds of Rh, Ir, Pd, Pt or Au with oxygen or a halogen, the gap in r²SCAN was typically 30 to 50% narrower than HSE06's, which may itself be too wide."], "caution": "Some of these results are doubtful; see the notes after them.", "structure": {"cell": {"a": 13.193, "b": 5.321, "c": 8.016, "beta": 97.72}, "sites": [["Pd", "4a", 0, 0, 0], ["Pd", "4c", 0.25, 0.25, 0], ["P", "8f", 0.1094, 0.3758, 0.2686], ["O", "4e", 0, 0.5136, 0.25], ["O", "8f", 0.1116, 0.2509, 0.0917], ["O", "8f", 0.1129, 0.1894, 0.4113], ["O", "8f", 0.1902, 0.424, 0.788]], "relaxed_in": "r²SCAN", "starting_structure": "a calculated one from the Materials Project"}, "values": {"electronic_permittivity": 3.52, "refractive_index": 1.88, "principal_refractive_indices": [1.837, 1.837, 1.952], "birefringence": 0.115, "reflectance_below_the_gap": 0.093, "electronic_polarisability_Å3_per_formula_unit": 15.2, "electronic_permittivity_tensor": [[3.81, 0, -0.03], [0, 3.38, 0], [-0.03, 0, 3.38]], "born_charges_e": [{"site": "Pd1", "mean": 1.77, "tensor": [[2.03, 0.12, 0.05], [-0.05, 2.04, 0.88], [0.01, 1.04, 1.24]]}, {"site": "Pd2", "mean": 2.11, "tensor": [[2.63, -0.48, 0.12], [-0.49, 1.58, -1.11], [-0.04, -0.66, 2.12]]}, {"site": "P", "mean": 4.01, "tensor": [[3.75, 0.36, -0.75], [0.44, 3.94, -0.1], [0.54, 0.5, 4.34]]}, {"site": "O1", "mean": -1.82, "tensor": [[-2.87, 0, -0.02], [0, -1.38, 0], [-0.4, 0, -1.2]]}, {"site": "O2", "mean": -1.7, "tensor": [[-1.72, -0.34, 0.33], [-0.42, -1.31, -0.71], [0.08, -0.8, -2.08]]}, {"site": "O3", "mean": -1.6, "tensor": [[-1.29, -0.63, 0.72], [-0.51, -1.77, 0.88], [0.31, 0.79, -1.75]]}, {"site": "O4", "mean": -1.74, "tensor": [[-1.64, 0.98, -0.37], [1.01, -1.98, 0.65], [-0.71, 0.87, -1.59]]}]}, "ground_state": {"method": "r²SCAN", "program": "dft", "energy_above_hull_meV_per_atom": 0, "magnetic_order": "none"}, "notes_on_the_results": {"notes": ["Where the gap without exact exchange is narrow or closed, as it is here, HSE06's electronic permittivity can be far off.", "The remaining notes are on the crystal's structure and ground state.", "Learned potentials relaxed some other structures of this formula and put them higher, and DFT didn't calculate them, so one may still be lower."]}, "run_times": {"this_property": ["HSE06 single point (22 atoms, 30 k-points): 27 s on 16 vCPUs (AMD EPYC).", "HSE06 DFPT permittivity and Born charges with their ground state (22 atoms, 30 k-points): 8.4 min on 32 vCPUs (AMD EPYC).", "Together these used 4.6 vCPU-hours."]}}